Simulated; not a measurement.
{"material": "amorphous Si₀.₇Ga₀.₃O₁.₈₅ on GaN", "family": "amorphous insulators on GaN and silicon carbide", "design": {"channel": "GaN", "host": "Si", "guest": "Ga", "share": 0.3, "nitrogen": 0}, "what": "one cell of amorphous Si₀.₇Ga₀.₃O₁.₈₅", "formula": "Ga12O74Si28", "method": "Quenched from the melt with the learned potential PET-MAD, which also gave the vibrations, and relaxed with its cell in r²SCAN (our DFT code). The gap with vibrations is from one snapshot, so its difference from the gap at rest is noisy. A gap is at Γ. It passes over one filled level for every 20 anions, and up to as many empty ones that are spread over fewer than ten atoms. The optical permittivity is from r²SCAN in VASP.", "check_against_measurements": {"summary": "Barriers for holes were compared with 18 photoemission values from three groups, mostly of simple oxides on GaN. A change of insulator within one group's values was 0.63 eV off, against 1.03 eV for predicting no change, but among the metal oxides alone it was hardly better than predicting no change. Barriers for electrons failed the same check (1.6 eV off, no better than no change), and oxynitrides, the interface's own dipole and the other properties are unchecked.", "properties": {"barrier for holes": {"bar": "missed, with an error in a change of 0.63 eV, where 0.5 was allowed and predicting no change gives 1.03", "least_change_taken_as_resolved": "0.65 eV"}}, "failed": {"barrier for electrons": "an error in a change of 1.63 eV, against a bar of 0.50 and 1.60 for predicting no change"}}, "known_limit": "Against 12 measured cases on GaN and SiC, ten of this method's conduction edges were within about 0.8 eV, as often high as low. MgO's was about 3 eV too low, and that of an oxide of Al and Ti 1.5 eV too high. So a change in the barrier for electrons between insulators was no better than predicting none.", "caveats": ["By our own rule, a cell is partly crystallised if its cations' strongest Bragg peak is over half a perfect crystal's. Glassy ones have 0.15 to 0.4 of it, and some lie between.", "The hybrid's gaps of these glasses can miss those of real films by about 2 eV either way. Silica's is 9.9 eV against a measured 8.9 (Afanas'ev and Stesmans, 2000), and MgO's barriers on GaN are 2.3 eV for holes and 0.1 for electrons, against a measured 1.2 and 2.8 (Supardan and colleagues, 2019)."], "quench_ps": 13.8, "partly_crystallised": false, "density_g_cm3": 2.68, "optical_permittivity_zz": 2.257, "gap_ev": {"r2scan": 4.642, "hse06": 5.837, "dielectric_dependent_pbe0": 8.652, "dielectric_dependent_pbe0_with_vibrations": 8.189}, "cations": {"Ga": {"anions_around": 4.25, "median_bond_angstrom": 1.85}, "Si": {"anions_around": 4.036, "median_bond_angstrom": 1.62}}, "largest_force_left_ev_angstrom": 0.021, "structure_from_learned_potential": {"lattice_angstrom": [[12.123, 0.0, 0.0], [0.0, 12.123, 0.0], [0.0, 0.0, 12.123]], "sites_fractional": [["Si", 0.8881, 0.8277, 0.5563], ["Ga", 0.8931, 0.5982, 0.3406], ["Ga", 0.7996, 0.2547, 0.7875], ["Ga", 0.9082, 0.1207, 0.3006], ["Si", 0.732, 0.0193, 0.8943], ["O", 0.1977, 0.2773, 0.1388], ["O", 0.9144, 0.167, 0.4411], ["O", 0.3681, 0.2725, 0.7581], ["Si", 0.9323, 0.4902, 0.1073], ["O", 0.2424, 0.9308, 0.8474], ["O", 0.6907, 0.8777, 0.3588], ["O", 0.1157, 0.1867, 0.7536], ["Si", 0.5083, 0.3279, 0.2344], ["O", 0.1812, 0.9946, 0.6366], ["O", 0.4998, 0.2206, 0.9221], ["O", 0.2989, 0.1331, 0.9071], ["O", 0.4254, 0.8642, 0.0509], ["O", 0.2474, 0.9931, 0.0582], ["O", 0.998, 0.2923, 0.601], ["Ga", 0.1038, 0.5012, 0.3261], ["O", 0.3058, 0.9715, 0.4475], ["Si", 0.7242, 0.4534, 0.7416], ["Ga", 0.9852, 0.4696, 0.8243], ["Si", 0.6373, 0.1343, 0.2131], ["O", 0.0057, 0.7766, 0.2769], ["O", 0.9962, 0.802, 0.9061], ["Si", 0.019, 0.1237, 0.8178], ["O", 0.0361, 0.9154, 0.1103], ["O", 0.0147, 0.3815, 0.1102], ["Ga", 0.0256, 0.7571, 0.758], ["O", 0.8468, 0.9562, 0.5662], ["Si", 0.6637, 0.6365, 0.9202], ["Si", 0.8497, 0.0251, 0.6789], ["O", 0.0971, 0.3544, 0.3163], ["O", 0.4167, 0.2759, 0.151], ["O", 0.4303, 0.4045, 0.3202], ["O", 0.3534, 0.9077, 0.6556], ["Si", 0.7122, 0.7531, 0.3895], ["O", 0.9842, 0.6195, 0.8043], ["Si", 0.2316, 0.8956, 0.7174], ["O", 0.6582, 0.5679, 0.0389], ["Si", 0.9612, 0.89, 0.2167], ["O", 0.7072, 0.1586, 0.8911], ["Si", 0.3085, 0.3386, 0.0992], ["Si", 0.1067, 0.2998, 0.679], ["O", 0.7511, 0.9963, 0.763], ["O", 0.6239, 0.9632, 0.9421], ["O", 0.7608, 0.0978, 0.2508], ["O", 0.3107, 0.8999, 0.2452], ["Si", 0.0742, 0.2979, 0.1963], ["Si", 0.3356, 0.9199, 0.1204], ["O", 0.8355, 0.8673, 0.167], ["O", 0.6762, 0.548, 0.8222], ["O", 0.5917, 0.4123, 0.1741], ["O", 0.5745, 0.2266, 0.2903], ["O", 0.9258, 0.2081, 0.8569], ["Si", 0.3029, 0.0086, 0.5762], ["O", 0.4298, 0.3296, 0.5586], ["O", 0.322, 0.337, 0.9661], ["O", 0.8434, 0.0002, 0.9624], ["O", 0.9566, 0.9802, 0.3101], ["O", 0.409, 0.784, 0.4047], ["O", 0.852, 0.4127, 0.7757], ["O", 0.5746, 0.0172, 0.2025], ["O", 0.6388, 0.1887, 0.0914], ["O", 0.6262, 0.4285, 0.4364], ["O", 0.4397, 0.6151, 0.2724], ["O", 0.5602, 0.7176, 0.9125], ["Si", 0.7405, 0.4425, 0.5007], ["Si", 0.8894, 0.2379, 0.5451], ["Si", 0.3434, 0.2599, 0.6266], ["O", 0.8348, 0.5028, 0.4326], ["O", 0.0057, 0.8207, 0.4927], ["O", 0.9503, 0.5077, 0.9699], ["O", 0.0841, 0.0553, 0.9221], ["O", 0.7771, 0.6836, 0.2881], ["O", 0.1639, 0.7834, 0.7118], ["Ga", 0.9205, 0.6657, 0.9408], ["Si", 0.0658, 0.7553, 0.395], ["Si", 0.4704, 0.6654, 0.3963], ["Si", 0.3544, 0.5119, 0.2651], ["O", 0.7185, 0.5043, 0.6192], ["O", 0.4314, 0.5754, 0.4853], ["O", 0.9793, 0.5327, 0.2344], ["O", 0.8008, 0.7488, 0.4907], ["O", 0.0029, 0.188, 0.2072], ["O", 0.601, 0.6857, 0.4128], ["O", 0.6724, 0.33, 0.7519], ["O", 0.8062, 0.4427, 0.1311], ["O", 0.2177, 0.3025, 0.6056], ["O", 0.0993, 0.4031, 0.7613], ["Si", 0.6224, 0.2335, 0.9691], ["Ga", 0.4848, 0.4365, 0.4771], ["Ga", 0.9733, 0.9323, 0.9782], ["Si", 0.6828, 0.4433, 0.0816], ["O", 0.7735, 0.7131, 0.9369], ["O", 0.3533, 0.1299, 0.5902], ["O", 0.6438, 0.8013, 0.1287], ["O", 0.0399, 0.6217, 0.4118], ["O", 0.2452, 0.5437, 0.3304], ["O", 0.3221, 0.4663, 0.143], ["O", 0.9044, 0.7898, 0.6805], ["Ga", 0.5672, 0.8378, 0.0008], ["Ga", 0.6941, 0.9251, 0.2187], ["O", 0.8979, 0.6431, 0.0949], ["O", 0.6685, 0.3593, 0.9769], ["Ga", 0.7751, 0.7234, 0.1286], ["Si", 0.3733, 0.2429, 0.8859], ["Si", 0.2211, 0.0308, 0.9308], ["Si", 0.3051, 0.8595, 0.376], ["O", 0.8341, 0.1593, 0.6499], ["O", 0.9667, 0.0216, 0.7467], ["O", 0.1935, 0.7893, 0.39], ["O", 0.7904, 0.3225, 0.5319]]}, "structure_after_r2scan": {"lattice_angstrom": [[11.725, -0.2, -0.139], [-0.2, 12.237, -0.219], [-0.139, -0.219, 12.131]], "sites_fractional": [["Si", 0.903, 0.831, 0.552], ["Ga", 0.8886, 0.6022, 0.3511], ["Ga", 0.7968, 0.2507, 0.7895], ["Ga", 0.8932, 0.1227, 0.2935], ["Si", 0.7293, 0.0136, 0.8945], ["O", 0.1786, 0.2704, 0.1422], ["O", 0.8718, 0.1552, 0.4346], ["O", 0.3612, 0.295, 0.7599], ["Si", 0.9351, 0.5047, 0.1063], ["O", 0.2463, 0.9262, 0.8637], ["O", 0.6908, 0.8747, 0.3489], ["O", 0.1197, 0.1919, 0.7556], ["Si", 0.4997, 0.3244, 0.236], ["O", 0.1932, 0.99, 0.6493], ["O", 0.4959, 0.2364, 0.9172], ["O", 0.3028, 0.1318, 0.8873], ["O", 0.4211, 0.8568, 0.0609], ["O", 0.2858, 0.0203, 0.0677], ["O", 0.9956, 0.2712, 0.5917], ["Ga", 0.0977, 0.5061, 0.3326], ["O", 0.3298, 0.9705, 0.4651], ["Si", 0.7166, 0.4429, 0.7408], ["Ga", 0.9877, 0.4683, 0.8214], ["Si", 0.5948, 0.1203, 0.2], ["O", 0.0303, 0.7946, 0.2749], ["O", 0.9942, 0.8046, 0.9017], ["Si", 0.0253, 0.1279, 0.8237], ["O", 0.0559, 0.9279, 0.1051], ["O", 0.0167, 0.3972, 0.1092], ["Ga", 0.0368, 0.7534, 0.758], ["O", 0.847, 0.9508, 0.5685], ["Si", 0.6519, 0.6238, 0.9233], ["Si", 0.8451, 0.0225, 0.681], ["O", 0.0816, 0.3592, 0.3194], ["O", 0.4034, 0.2727, 0.1492], ["O", 0.4225, 0.4019, 0.3211], ["O", 0.3738, 0.9173, 0.6771], ["Si", 0.718, 0.7535, 0.3789], ["O", 0.9923, 0.6173, 0.8035], ["Si", 0.2464, 0.8961, 0.7312], ["O", 0.6301, 0.5531, 0.034], ["Si", 0.9828, 0.898, 0.2101], ["O", 0.7034, 0.1508, 0.8897], ["Si", 0.2917, 0.3328, 0.1003], ["Si", 0.1064, 0.2943, 0.673], ["O", 0.7459, 0.9867, 0.7628], ["O", 0.6207, 0.9549, 0.9438], ["O", 0.7188, 0.0675, 0.2339], ["O", 0.3227, 0.9115, 0.2535], ["Si", 0.056, 0.3068, 0.1958], ["Si", 0.3802, 0.9526, 0.1406], ["O", 0.8543, 0.8624, 0.1574], ["O", 0.6735, 0.5379, 0.8237], ["O", 0.5895, 0.4032, 0.1763], ["O", 0.5616, 0.2195, 0.2856], ["O", 0.9285, 0.2106, 0.8601], ["Si", 0.3197, 0.0091, 0.5934], ["O", 0.435, 0.3344, 0.5606], ["O", 0.3015, 0.3315, 0.9676], ["O", 0.8467, 0.0006, 0.9625], ["O", 0.9573, 0.9932, 0.2979], ["O", 0.4309, 0.7886, 0.4018], ["O", 0.8505, 0.4068, 0.7672], ["O", 0.495, 0.0266, 0.1858], ["O", 0.6179, 0.1715, 0.0832], ["O", 0.6238, 0.4243, 0.427], ["O", 0.443, 0.6096, 0.2731], ["O", 0.5543, 0.7091, 0.9077], ["Si", 0.7378, 0.4396, 0.5016], ["Si", 0.873, 0.2277, 0.5438], ["Si", 0.3472, 0.2645, 0.6287], ["O", 0.8387, 0.5046, 0.4437], ["O", 0.0225, 0.8415, 0.4892], ["O", 0.9433, 0.5057, 0.9643], ["O", 0.0926, 0.0602, 0.9262], ["O", 0.7803, 0.6832, 0.2765], ["O", 0.1796, 0.7805, 0.715], ["Ga", 0.9289, 0.6638, 0.9383], ["Si", 0.0807, 0.7667, 0.3957], ["Si", 0.476, 0.6654, 0.3967], ["Si", 0.3502, 0.5086, 0.2669], ["O", 0.7032, 0.4947, 0.6209], ["O", 0.4341, 0.5799, 0.4865], ["O", 0.9751, 0.5401, 0.242], ["O", 0.8195, 0.7499, 0.4728], ["O", 0.9608, 0.2087, 0.1975], ["O", 0.6128, 0.6788, 0.4141], ["O", 0.6635, 0.3202, 0.7555], ["O", 0.8023, 0.4668, 0.134], ["O", 0.2166, 0.2937, 0.5959], ["O", 0.0979, 0.4041, 0.7478], ["Si", 0.6206, 0.2277, 0.967], ["Ga", 0.4825, 0.4415, 0.4782], ["Ga", 0.9825, 0.9372, 0.9743], ["Si", 0.677, 0.4415, 0.0832], ["O", 0.7718, 0.6951, 0.9548], ["O", 0.3665, 0.1338, 0.6076], ["O", 0.6508, 0.8038, 0.1223], ["O", 0.0413, 0.6376, 0.4149], ["O", 0.2448, 0.5434, 0.3381], ["O", 0.308, 0.4603, 0.1461], ["O", 0.9177, 0.7827, 0.6703], ["Ga", 0.5553, 0.8301, 0.9985], ["Ga", 0.7161, 0.9172, 0.2114], ["O", 0.9248, 0.6501, 0.0937], ["O", 0.684, 0.3462, 0.9866], ["Ga", 0.7872, 0.7212, 0.1196], ["Si", 0.3648, 0.2506, 0.8815], ["Si", 0.2369, 0.0334, 0.9432], ["Si", 0.3258, 0.8668, 0.3779], ["O", 0.8213, 0.1531, 0.6505], ["O", 0.9666, 0.0257, 0.7493], ["O", 0.2148, 0.7895, 0.3989], ["O", 0.7848, 0.3223, 0.536]]}, "run_times": ["r²SCAN and HSE06 on the channel's crystal in our DFT code (4 atoms): 11 s on 16 vCPUs (Intel Xeon).", "melt, quench and vibrations of the glass with PET-MAD, 6 runs (114 atoms): 1,283 to 2,801 s each on 4 vCPUs (AMD EPYC, Intel Xeon).", "r²SCAN relaxation of the glass in our DFT code, 6 runs (114 atoms): 145 to 784 s each on 16 vCPUs (AMD EPYC, Intel Xeon).", "levels of the glass in our DFT code, once with HSE06 and twice with dielectric-dependent PBE0, 6 runs (114 atoms): 273 to 791 s each on 16 vCPUs (AMD EPYC, Intel Xeon).", "melt and quench of the insulator on the channel with PET-MAD, 10 runs (291 atoms): 973 to 1,853 s each on 16 vCPUs (AMD EPYC, Intel Xeon).", "r²SCAN relaxation of the stack in our DFT code, 10 runs (381 atoms): 405 to 937 s each on 16 vCPUs (AMD EPYC, Intel Xeon)."]}